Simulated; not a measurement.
{"formula": "NaOsO3", "space_group": "Pnma", "property": "the elastic constants, and the bulk, shear and Young's moduli", "method": {"name": "small strains, starting from the crystal as relaxed in vdW-DF-cx", "program": "VASP 6.6.1", "run_in": "vdW-DF-cx", "as_run": ["VASP strained the relaxed crystal, in vdW-DF-cx."], "in_general": "The cell is strained slightly along each independent direction, its atoms are relaxed, and the elastic constants are read from the stresses, in the ground state's own method and magnetic order. The moduli are Hill's means for a dense polycrystal at 0 K. They say how a perfect crystal gives at first, and nothing of when it yields or breaks. Our DFT code, VASP or ABINIT gives the forces and stresses, and our own scripts fit the constants to them. Outside our DFT code they also relax the atoms, and they correct VASP's stress for its cutoff.", "caveats": ["The ground state's runs didn't search the filling of the open d or f shell, so a state of lower energy, perhaps with a gap, may have been missed."]}, "notes": ["VASP strained the relaxed crystal, in vdW-DF-cx."], "values": {"bulk_modulus_in_GPa": 158, "shear_modulus_in_GPa": 92, "Young's_modulus_in_GPa": 231}, "structure": {"cell": {"a": 5.38, "b": 7.571, "c": 5.332}, "sites": [["Na", "4c", 0.0368, 0.25, 0.4909], ["Os", "4a", 0, 0, 0], ["O", "4c", 0.491, 0.25, 0.5821], ["O", "8d", 0.2093, 0.5414, 0.7081]], "relaxed_in": "vdW-DF-cx", "starting_structure": "a calculated one from the Materials Project"}, "notes_on_the_results": {"notes": ["Elastic constants in GPa (atoms relaxed under strains of about 1%, x along a and y in the plane of a and b): C₁₁ = 280, C₁₂ = 69.7, C₁₃ = 144, C₂₂ = 357, C₂₃ = 53.5, C₃₃ = 255, C₄₄ = 67.1, C₅₅ = 146, C₆₆ = 72.9.", "A polycrystal, by Hill's mean: bulk modulus 158 GPa, shear modulus 92.1 GPa, Young's modulus 231 GPa, Poisson's ratio 0.26."]}, "run_times": {"this_calculation": ["The learned potential PET-OMat, finite-difference Hessian to precondition DFT's relaxation, 7 runs (20 atoms): 10 to 12 s each on 4 vCPUs (AMD EPYC), summing to 77 s.", "VASP, vdW-DF-cx relaxation in a fixed cell for the elastic constants, 7 runs (20 atoms, 968 k-points, spin-polarised): from 54 min (4 steps) to 3.5 h (6 steps) on 32 vCPUs, summing to 15 h.", "VASP, vdW-DF-cx single point for the elastic constants (20 atoms, 968 k-points, spin-polarised): 30 min on 32 vCPUs (AMD EPYC).", "Together these used 505 vCPU-hours."]}}